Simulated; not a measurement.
{"formula": "Li2Hg2TeO6", "space_group": "C2/m", "property": "effective masses", "method": {"name": "r²SCAN without spin–orbit coupling or phonons, as the bare bands' conductivity masses, averaged over each edge's carriers at 300 K", "program": "The DFT code and BoltzTraP2 26.3.1", "known_error": "We have no test on bands as narrow as its holes', whose masses depend strongly on the functional, and whose real carriers often hop as small polarons, while in our tests the electrons' masses of 12 semiconductors were 8% off HSE06's."}, "notes": ["A carrier's mass is the harmonic mean over directions.", "The distance to the next band is the least at one k-point, among the states within 0.1 eV of the edge.", "Spin–orbit coupling on its heavy atoms can change the masses markedly.", "Coordinates of k are in the reciprocal axes of the conventional cell.", "The remaining notes are on the crystal's structure and ground state.", "The gap in r²SCAN is typically 20 to 30% too narrow, by our tests."], "structure": {"cell": {"a": 5.463, "b": 9.211, "c": 5.817, "beta": 94.27}, "sites": [["Li", "4g", 0, 0.3456, 0], ["Hg", "4h", 0, 0.1661, 0.5], ["Te", "2a", 0, 0, 0], ["O", "4i", 0.2796, 0, 0.8325], ["O", "8j", 0.154, 0.1576, 0.1937]], "relaxed_in": "r²SCAN", "starting_structure": "a calculated one from the Alexandria database"}, "values": {"electron_mass_mₑ": 0.66, "electron_masses_by_direction_mₑ": {"at 20° from [10−1]": 0.43, "along b": 0.8, "at 21° from the normal to the bc plane": 1.1}, "electron_density_of_states_mass_mₑ": 0.7, "effective_density_of_conduction_states_at_300_K_per_cm3": 1.5e+19, "conduction_bottom_at": "Γ", "distance_to_the_next_conduction_band_eV": 2.88, "hole_mass_mₑ": 3.1, "hole_masses_by_direction_mₑ": {"at 2° from [101]": 1.4, "at 6° from [10−1]": 6.0, "along b": 14}, "hole_density_of_states_mass_mₑ": 6.8, "effective_density_of_valence_states_at_300_K_per_cm3": 4.5e+20, "valence_top_at": "zone-boundary point k = (0.5, 0.5, 0)", "distance_to_the_next_valence_band_eV": 0.05}, "ground_state": {"method": "r²SCAN", "program": "dft", "energy_above_hull_meV_per_atom": 37, "magnetic_order": "none"}, "run_times": {"this_property": ["r²SCAN single point with band energies (11 atoms, 60 k-points, bands at 107 k-points): 19 s on 4 vCPUs (Intel Xeon).", "r²SCAN single point with band energies, 4 runs (11 atoms, 60 k-points): from 11 s to 30 s (both of those: bands at 320 k-points) on 16 vCPUs (Intel Xeon), summing to 74 s.", "BoltzTraP2, band interpolation and Boltzmann transport (11 atoms, 4 bands, 623 irreducible k-points): 7 s on 4 vCPUs (AMD EPYC).", "Together these used 21 vCPU-minutes."]}}